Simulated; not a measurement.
{"formula": "KZn2(BO3)Cl2", "space_group": "R32", "property": "point defect", "of": {"defect": "F on O's site"}, "method": {"name": "r²SCAN supercell at one k-point, searched from several starting structures in PBEsol, relaxed in VASP, given its energies by single points in our DFT code, corrected for its size, and set against HSE06's band edges", "program": "VASP 6.6.1 for the supercells' structures, with our DFT code for their energies, our DFT code for the band edges and the permittivity, and pydefect 0.10.1 for the correction", "known_error": "Twenty donors' levels were 0.15 eV from measured ones on average, but the seven deeper than 0.1 eV were 0.4 off and the worst 1.4; formation energies were 0.5 eV off for Schottky and Frenkel pairs, nearly all in halides, and a like calculation of neutral oxygen vacancies was 0.8 eV off. All those tests but the oxygen vacancies' had VASP's energies for the supercells, and not our DFT code's. The cells weren't relaxed again in our DFT code, which would usually change the energies only slightly. A capture's relaxation and emission peak are more sensitive to that."}, "notes": ["Charges from +1 to −1 were calculated, in a supercell of 54 atoms whose images lie 9.9 Å apart. There, at one mean-value k-point, away from Γ, VASP relaxed eleven defect structures with PBEsol, and then, with r²SCAN, the best at each charge that the defect held. A relaxation stops, often at its first step in the second functional, once it is predicted to gain under 4 meV more in the first or 8 meV in the second, and that gain is counted. One that runs out of steps may have up to 50 meV left. The size correction (after Kumagai and Oba) uses a static permittivity of 4.6 to 5.6 by axis.", "The remaining notes are on the crystal's structure and ground state.", "The gap in r²SCAN is typically 20 to 30% too narrow, by our tests."], "structure": {"cell": {"a": 4.948, "c": 26.383}, "sites": [["K", "3a", 0, 0, 0], ["Zn", "6c", 0, 0, 0.1944], ["B", "3b", 0, 0, 0.5], ["O", "9e", 0.2774, 0, 0.5], ["Cl", "6c", 0, 0, 0.2798]], "relaxed_in": "r²SCAN", "starting_structure": "a calculated one from the Materials Project"}, "values": {"host_band_gap_eV": 5.59, "stable_charges": [1, -1], "transition_levels": [{"charges": "+1/-1", "above_valence_band_eV": 3.98, "below_conduction_band_eV": 1.61}], "formation_energy_with_fermi_level_at_valence_band_top_eV": {"+1": -2.12, "0": 2.24, "-1": 5.83}, "formation_energy_with_fermi_level_in_mid_gap_eV": 0.67, "growth_for_these_energies": {"favours_the_defect": "most", "chemical_potentials_from_elements_at_0_K_eV": {"F": -3.89, "O": -3.38}, "in_equilibrium_with": ["elemental Zn", "solid Zn₄B₆O₁₃ from the Materials Project", "solid K₂ZnCl₄", "solid ZnF₂ from the Materials Project"]}, "capture_of_a_carrier": {"charge_before": -1, "captures": "hole", "zero_phonon_line_eV": 3.6, "relaxation_energy_eV": 1.2, "mean_phonon_energy_meV": 55, "huang_rhys_factor": 21.7, "classical_barrier_to_nonradiative_capture_eV": 1.21, "emission_peak_if_radiative_eV": 2.4, "emission_width_at_300_K_eV": 0.68}}, "ground_state": {"method": "r²SCAN", "program": "our DFT code", "energy_above_hull_meV_per_atom": 0, "magnetic_order": "none"}, "notes_on_the_results": {"notes": ["Aligned by the mean electrostatic potential, HSE06's valence-band top lies 0.91 eV below r²SCAN's, and its conduction-band bottom 0.34 eV above r²SCAN's, whose gap is 4.34 eV with the supercell's settings. Unless it is said below, a deep level stays put while those edges move, so its depth changes by that edge's shift.", "The formation energies and levels are from single points in our DFT code with r²SCAN, at the same k-point, on the structures that VASP relaxed: the perfect cell's and the defect's at charges of +1, 0 and −1. The elements' energies are our DFT code's too, as the chemical potentials are. The structures, the spins, the orbitals that decide which states count and the relaxation that follows a capture are VASP's. So are r²SCAN's own gap and band edges above, and the energy by which the perfect crystal traps a carrier, which therefore compares only roughly with the energies here.", "The level (+1/−1) takes more than one electron at once (negative U), and there the charge 0 lies 0.38 eV higher.", "At a charge of +1, it has 1 B at 1.44 Å, where O had 1 B at 1.37 Å and 2 Zn at 1.95 Å (of which 2 Zn are now 2.26 Å away). At a charge of −1, it has 1 B at 1.39 Å, where O had 1 B at 1.37 Å and 2 Zn at 1.95 Å (of which 2 Zn are now 3.07 to 3.47 Å away), and lies 2.5 Å off the site, and one B atom has moved 0.9 Å off its site.", "At a charge of −1 the defect can capture a hole from the valence-band top, which frees 3.60 eV. The atoms then move, by 4.4 amu^½ Å in mass-weighted distance, and give 1.20 eV to phonons, so the emission peaks at 2.40 eV. Of that relaxation, 0.37 eV is the correction for the cell's size, mostly for the ions' polarisation beyond it. The motion and its forces are only those within the cell. By the forces that set off that motion, the phonons' mean energy is 55 meV, and so the Huang–Rhys factor is 22. That makes the band 0.60 eV wide at half its height in the cold, and 0.68 eV at 300 K. The two states' parabolas cross 1.2 eV up, which is the classical barrier to capture without light. Any error in HSE06's gap passes into these energies. This capture is at the level (0/−1), 3.60 eV above the valence-band top and 1.99 eV below the conduction-band bottom. That isn't among the levels above, since the state at a charge of 0 misses being stable by 0.38 eV where it comes nearest. In that state, with one unpaired electron and 56% of the atoms' spin on two Zn, it has 1 B at 1.38 Å, where O had 1 B at 1.37 Å and 2 Zn at 1.95 Å (of which 2 Zn are now 2.97 to 3.43 Å away), and lies 2.3 Å off the site, and one B atom has moved 0.9 Å away from the defect's site. Stiff modes rule the phonons' mean energy, so the Huang–Rhys factor is a lower bound. The hole is taken from its band's edge, though by this method it first traps itself in this crystal, by 0.42 eV, which would lower the zero-phonon line by as much. In our tests in GaN, this method's emission peaks were 0.15 to 0.9 eV too low.", "Cl₂, F₂ and O₂ are taken as no richer than at 1000 K and 1 bar, and all else is at 0 K. With the Fermi level less than 2.12 eV above the valence-band top its energy is below zero, so it would form until it had pushed the Fermi level back.", "At a charge of −1 it has moved so far that it is really an interstitial beside a vacancy. Only the nearest neighbours are listed, so longer bonds may be left out. HSE06 often makes so wide a gap too narrow, by a few tenths of an eV or, in the widest, by over 2 eV, so levels may lie further from one edge or both than is given, and one just inside the true gap may be missed. The edges' error also passes into the formation energies of charged states, and of those with a shallow or localised carrier."]}, "run_times": {"this_property": ["Our DFT code, r²SCAN single point (9 atoms, 50 k-points): 5 s on 4 vCPUs (AMD EPYC).", "Our DFT code, HSE06 single point with band energies (9 atoms, 32 k-points, bands at 1 k-point): 23 s on 16 vCPUs (AMD EPYC).", "Our DFT code, r²SCAN single point with band energies (9 atoms, 108 k-points, bands at 4 k-points): 5 s on 4 vCPUs (AMD EPYC).", "Our DFT code, r²SCAN DFPT Γ-point phonons, permittivity and Born charges with their ground state (9 atoms, 50 k-points, further k-points of its own for the field's response): 16 s on 16 vCPUs (AMD EPYC).", "pydefect, finite-size charge corrections, 11 runs: 2 to 3 s each on 4 vCPUs (AMD EPYC), summing to 27 s.", "Our DFT code, r²SCAN single point, 4 runs (54 atoms, 1 k-point): from 24 s to 40 s (spin-polarised) on 4 vCPUs (Intel Xeon), summing to 2.0 min.", "Its runs, timed or not, include those on the perfect crystal, and any on an element, but not those behind its hull of competing phases."]}}